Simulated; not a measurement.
{"formula": "RbCeGaS4", "space_group": "P2_1/m", "property": "orbital make-up of the electronic states", "method": {"name": "r²SCAN+rVV10, with Löwdin's projections of the states", "program": "our DFT code", "known_error": "In our tests on 61 crystals, our DFT code and VASP agreed within 0.05 eV on a centre and 1 point on a share nine times in ten, but another choice of orbitals often changes a share by 10 to 60% of itself, and typically moves a centre by 0.1 eV, or by 0.3 for an early metal's d and 0.7 for a metal's p."}, "notes": ["Our DFT code projects the states on free atoms' orbitals, made orthogonal by Löwdin's method, and our own script averages over energy, so counts and shares are approximate.", "A shell's centre is the mean energy of the middle 80% of its filled states, over all its element's atoms, and its marks are the means around their 10% and 90% points. Its count includes its share of the bonds, so a formally empty shell has one too.", "Energies are from the valence-band top, and states are counted down to −12 eV, or −17 for Rb 4p, Ce 5d, Ga 4s, Ga 4p and S 3p. A shell may have gaps between its marks, so its centre is a mean and needn't be a level. Weight in a distant band can pull a mark far out, and the centre too.", "The shares of the highest filled and the lowest empty state are means over any states that are degenerate with them. Those within 0.3 eV can differ, since a flatter band nearby can outweigh that state.", "The rest of the states lies in shells that aren't named, such as most elements' outer s, or in no orbital, as between the atoms. Most metals' empty p shells aren't projected on, so their neighbours' counts and shares take in part of that weight.", "The d shell of Ce is wide enough to take in part of the neighbours' states, so its weight in the filled states can be too high.", "These states are calculated without spin–orbit coupling, which would split Ce 4f and Rb 4p.", "The remaining notes are on the crystal's structure and ground state.", "r²SCAN leaves the 4f electron of trivalent Ce at the Fermi level, which can make an insulator a metal. A partly filled 4f shell has several states in r²SCAN, and a calculation can end in one that is up to 0.1 eV per atom above the lowest."], "caution": "The crystal's structure or ground state is in some doubt; see the notes after the results.", "structure": {"cell": {"a": 6.463, "b": 6.553, "c": 8.98, "beta": 109}, "sites": [["Rb", "2e", 0.2479, 0.25, 0.4439], ["Ce", "2e", 0.2647, 0.25, 0.9448], ["Ga", "2e", 0.7217, 0.25, 0.8287], ["S", "2e", 0.921, 0.25, 0.668], ["S", "2e", 0.9455, 0.25, 0.081], ["S", "4f", 0.4812, 0.5114, 0.7964]], "relaxed_in": "r²SCAN+rVV10", "starting_structure": "a calculated one from the Alexandria database"}, "values": {"filled_shells": {"Rb 4p": {"electrons_per_atom": 6.0, "centre_eV": -10.28, "lower_mark_eV": -10.4, "upper_mark_eV": -10.2}, "Ce 5d": {"electrons_per_atom": 2.0, "centre_eV": null, "lower_mark_eV": null, "upper_mark_eV": -1.4}, "Ce 4f": {"electrons_per_atom": 1.0, "centre_eV": -1.24, "lower_mark_eV": -2.5, "upper_mark_eV": -0.6}, "Ga 4s": {"electrons_per_atom": 0.9, "centre_eV": -7.93, "lower_mark_eV": -13.0, "upper_mark_eV": -5.1}, "Ga 4p": {"electrons_per_atom": 1.7, "centre_eV": null, "lower_mark_eV": null, "upper_mark_eV": -2.2}, "S 3p": {"electrons_per_atom": 4.6, "centre_eV": -2.06, "lower_mark_eV": -4.2, "upper_mark_eV": -0.9}}, "shares_within_0.3_eV_of_the_valence_band_top_percent": {"S 3p": 84, "Ce 4f": 11, "Ce 5d": 3, "the rest": 2}, "shares_within_0.3_eV_of_the_conduction_band_bottom_percent": {"Ce 4f": 96, "S 3p": 3, "Ce 5d": 1, "the rest": 1}, "shares_of_the_highest_filled_state_percent": {"S 3p": 93, "Ce 5d": 4, "Ce 4f": 1, "the rest": 2}, "shares_of_the_lowest_empty_state_percent": {"Ce 4f": 98, "S 3p": 1}}, "ground_state": {"method": "r²SCAN+rVV10", "program": "our DFT code", "energy_above_hull_meV_per_atom": 71, "magnetic_order": "none"}, "notes_on_the_results": {"notes": ["Part of Ce 5d lies far down, among the s bands, which pull its lower mark down to −11.9 eV, and can pull its centre too, which comes out at −3.74 eV, so neither is given as a value.", "Part of Ga 4p lies far down, among the s bands, which pull its lower mark down to −12.0 eV, and can pull its centre too, which comes out at −6.17 eV, so neither is given as a value.", "The highest energy at which Rb 4p holds most of the states is −10.12 eV, and the next band begins 4.05 eV above that.", "The remaining notes are on the crystal's structure and ground state.", "At its size, the gap in r²SCAN+rVV10 is typically 20 to 40% too narrow, by our tests, and can be under half the real one.", "Its Ce comes out tetravalent, with no moment, which is doubtful in a compound without N, O, F or Cl: in our tests Ce was trivalent in all 30 such compounds that had a gap and a measured structure, though most of their formulas ask for that. So the real crystal, if it exists, may have moments on Ce, and then a narrower gap or none, whatever the method's usual error."]}, "run_times": {"this_property": ["Our DFT code, r²SCAN+rVV10 single point with density of states (14 atoms, 100 k-points, 567-point k-mesh for the density of states): 65 s on 16 vCPUs (Intel Xeon)."]}}